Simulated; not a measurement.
{"formula": "Sc8Cu2Ga", "space_group": "C2/m", "property": "plasma frequency and Fermi velocity", "method": {"name": "r²SCAN", "program": "The DFT code and BoltzTraP2 26.3.1", "known_error": "In our tests on 28 metals, its plasma frequencies missed the measured ones by 13% in the median and were mostly too high, most of all in the magnets Fe and FeSn, at 1.7 and 2.6 times the measured."}, "notes": ["BoltzTraP2 interpolated the bands from 1047 irreducible k-points. The sums over the Fermi surface are at 300 K, without spin–orbit coupling. The plasma frequency is Drude's, unscreened. All electrons are taken to have one mean free path λ, which isn't calculated. Correlations that make electrons heavier are left out.", "These are the figures of the magnetic order that is given, and can change much with that order."], "caution": "The crystal's structure or ground state is in some doubt; see the notes after the results.", "structure": {"cell": {"a": 17.565, "b": 3.298, "c": 8.181, "beta": 103.24}, "sites": [["Sc", "4i", 0.1191, 0, 0.477], ["Sc", "4i", 0.1942, 0, 0.8544], ["Sc", "4i", 0.3699, 0, 0.853], ["Sc", "4i", 0.466, 0, 0.265], ["Cu", "4i", 0.2548, 0, 0.3746], ["Ga", "2a", 0, 0, 0]], "relaxed_in": "r²SCAN", "starting_structure": "a calculated one from the Alexandria database"}, "values": {"plasma_frequency_eV": 1.61, "rms_fermi_velocity_1e5_m_per_s": 1.62, "resistivity_times_mean_free_path_1e-16_ohm_m2": 34.0, "lowest_plasma_frequency_eV": 1.16, "highest_plasma_frequency_eV": 2.15, "resistivity_times_mean_free_path_along_best_axis_1e-16_ohm_m2": 21.9, "resistivity_times_mean_free_path_along_worst_axis_1e-16_ohm_m2": 57.2}, "ground_state": {"method": "r²SCAN", "program": "dft", "energy_above_hull_meV_per_atom": 97, "magnetic_order": "antiferromagnetic", "kind_of_order_is_decided_in_this_method": false}, "notes_on_the_results": {"notes": ["The plasma frequency is 2.15 eV along b, 1.34 normal to the bc plane and 1.16 along c, with a root mean square of 1.61. On their own k-mesh, these sums have 0.79 states per eV and atom at the Fermi level.", "The resistivity times λ is 21.9 × 10⁻¹⁶ Ω m² along b, 39.8 normal to the bc plane and 57.2 along c, with a harmonic mean of 34.0.", "The remaining notes are on the crystal's structure and ground state.", "The magnetic order is undecided, since the lowest states are too close to rank with confidence. DFT often gives a metal weak moments that the real one lacks, so this one's may not be real."]}, "run_times": {"this_property": ["r²SCAN single point with band energies, 9 runs (22 atoms, 240 k-points, spin-polarised): from 1.7 min (bands at 56 k-points) to 4.7 min (bands at 320 k-points) on 16 vCPUs (AMD EPYC), summing to 28 min.", "BoltzTraP2, band interpolation and Boltzmann transport, 4 runs (22 atoms, 32 bands): from 6 s (56 irreducible k-points) to 15 s (1,047 irreducible k-points) on 4 vCPUs (AMD EPYC), summing to 35 s.", "Together these used 7.5 vCPU-hours."]}}